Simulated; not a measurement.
{"formula": "K2LiMnCl5", "space_group": "Cmc2_1", "property": "relaxed structure and formation energy", "method": {"name": "r²SCAN+U+rVV10 (U = 1.7 eV on Mn)", "program": "dft", "known_error": "On oxides and halides with a U in our tests, it missed measured formation enthalpies by 0.03 eV per atom and volumes by 2% on average. Its competing phases and elements may have used any of our builds. Put on one zero, their energies agreed within 0.13 meV per atom in nine of ten, but about one magnetic run in fifty ended in another state."}, "notes": ["A learned potential took the relaxation's first steps, and DFT finished it. No distortion of lower symmetry was looked for, except any that an order of spins or orbitals brings, so the crystal may be unstable against one.", "The hull is built from a list of measured and predicted phases of these elements, in the same method. Most of those were relaxed by a learned potential and then loosely by DFT, which in a few left the potential's cell as it was.", "The energies of the metals with a U, and of O₂, F₂ and Cl₂, each have a shift that is fitted to measured formation enthalpies.", "A label such as K1 counts that element's sites, in the structure's order.", "The formation energy is relative to bcc K, bcc Li, Mn's fitted energy and Cl₂'s fitted energy.", "Our list of phases has no other structure of this formula, so none was compared.", "Its gap is called direct or indirect in the zone of the magnetic cell, which is twice as large as the crystal's primitive cell and folds its bands.", "In our tests on five chlorides and bromides, the gap in r²SCAN with a U was up to 1.5 eV too narrow.", "r²SCAN+U+rVV10 can choose the wrong magnetic order, or give one to a crystal that really has none."], "values": {"formation_energy_eV_per_atom": -1.98, "energy_above_hull_meV_per_atom": 45, "band_gap_eV": 4.48, "gap_is_direct": true, "least_direct_gap_eV": 4.48, "density_g_per_cm3": 2.39, "volume_Å3_per_atom": 24.5, "magnetic_order": "antiferromagnetic", "kind_of_order_is_decided_in_this_method": true, "net_moment_μB_per_formula_unit": 0.0, "dimensions_of_bonding": 3, "is_polar": true, "nearest_neighbours_Å": {"Li–Cl": 2.24, "Mn–Cl": 2.43, "K–Cl": 3.03}, "neighbours": {"K1 and K2": "8 Cl at 3.03 to 3.45 Å [more Cl from 4.01 Å]", "Li": "5 Cl (1 at 2.24, 2 at 2.57 and 2 at 2.83 Å) [distorted LiCl₅ square pyramid]", "Mn": "5 Cl (3 at 2.43, 1 at 2.45 and 1 at 2.67 Å) [MnCl₅ trigonal bipyramid]", "Cl1": "2 Mn at 2.43 Å (114° apart) and 2 K at 3.32 and 3.45 Å", "Cl2 and Cl3": "1 Mn at 2.45 to 2.67 Å, 2 Li at 2.57 to 2.83 Å and 3 K at 3.22 to 3.45 Å", "Cl4": "1 Li at 2.24 Å and 4 K (2 at 3.03 and 2 at 3.09 Å)", "Cl5": "1 Mn at 2.43 Å and 4 K (2 at 3.14 and 2 at 3.16 Å)"}, "shortest_distances_of_other_pairs_Å": {"Li–Mn": 3.37, "K–Li": 3.88}, "lowest_mixture_of_other_formulas": [{"formula": "K4MnCl6", "space_group": "R-3c", "share_of_atoms": 0.407, "formation_energy_eV_per_atom": -2.097, "structure_is_by_analogy": true}, {"formula": "KMnCl3", "space_group": "Pnma", "share_of_atoms": 0.37, "formation_energy_eV_per_atom": -1.919, "structure_is_from": "the Materials Project"}, {"formula": "LiCl", "space_group": "Fm-3m", "share_of_atoms": 0.222, "formation_energy_eV_per_atom": -2.07, "structure_is_from": "the Materials Project"}], "energy_above_that_mixture_meV_per_atom": 45}, "structure": {"cell": {"a": 4.057, "b": 18.106, "c": 12.006}, "sites": [["K", "4a", 0, 0.1242, 0], ["K", "4a", 0, 0.1178, 0.3747], ["Li", "4a", 0, 0.2318, 0.669], ["Mn", "4a", 0, 0.4138, 0.2148], ["Cl", "4a", 0, 0.036, 0.634], ["Cl", "4a", 0, 0.3003, 0.326], ["Cl", "4a", 0, 0.3115, 0.0546], ["Cl", "4a", 0, 0.3553, 0.6846], ["Cl", "4a", 0, 0.4857, 0.3856]], "relaxed_in": "r²SCAN+U+rVV10 (U = 1.7 eV on Mn)", "before_relaxation": {"source": "a calculated one from the Alexandria database", "space_group": "Cmc2_1", "cell": {"a": 4.126, "b": 18.925, "c": 12.292}, "sites": [["K", "4a", 0, 0.1172, 0], ["K", "4a", 0, 0.1199, 0.368], ["Li", "4a", 0, 0.2277, 0.6557], ["Mn", "4a", 0, 0.4129, 0.2171], ["Cl", "4a", 0, 0.042, 0.6373], ["Cl", "4a", 0, 0.3074, 0.3257], ["Cl", "4a", 0, 0.3145, 0.0554], ["Cl", "4a", 0, 0.3476, 0.6799], ["Cl", "4a", 0, 0.4881, 0.3772]]}}, "notes_on_the_results": {"notes": ["Through its 5 Cl, Li shares edges with 2 Li and 2 Mn. Through its 5 Cl, Mn shares edges with 2 Li, and corners with 2 Mn (Mn–Cl–Mn 114°). That count leaves out K.", "Occupations of the d shells' natural orbitals, out of 1 for each spin, with U = 1.7 eV on Mn: Mn, majority 1.00 × 2, 0.99 × 3 and minority 0.10, 0.06 × 2, 0.03 × 2."]}, "run_times": {"relaxation_and_ground_state": ["The learned potential PET-OMat, first guess at the structure, which DFT may not use (18 atoms): 7 s on 4 vCPUs (Intel Xeon).", "r²SCAN+U+rVV10 single point, 2 runs (18 atoms, spin-polarised): 33 s (24 k-points, light settings) and 45 s (20 k-points) on 4 vCPUs (Intel Xeon).", "r²SCAN+U+rVV10 single point, 11 runs (spin-polarised): from 11 s (18 atoms, 24 k-points, light settings) to 50 s (36 atoms, 40 k-points) on 16 vCPUs (Intel Xeon), summing to 4.2 min.", "r²SCAN+U+rVV10 relaxation (18 atoms, 20 k-points, spin-polarised, 7 steps): 26 s on 16 vCPUs (Intel Xeon).", "r²SCAN+U+rVV10 single point with band energies, 3 runs (36 atoms, 40 k-points, spin-polarised): from 78 s (bands at 11 k-points) to 2.2 min (bands at 18 k-points) on 16 vCPUs (Intel Xeon), summing to 5.0 min.", "Together these used 2.7 vCPU-hours."]}}